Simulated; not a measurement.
{"formula": "AgTiTeO6", "space_group": "C2/c", "property": "infrared spectrum", "method": {"name": "r²SCAN, from the harmonic vibrations at Γ and the Born charges, with those charges from Berry phases, and with the electronic permittivity in HSE06", "program": "dft", "known_error": "In our tests of r²SCAN on 200 measured infrared and Raman lines of 41 crystals, half of the frequencies were within 1.6% and nine in ten within 7%, soft ones worst, but no intensity was compared with a measurement; none of those tests was on a magnet."}, "notes": ["In our tests HSE06's electronic permittivity was 5% below the measured one in MnO, and 7 to 25% below PBEsol+U's in four oxides.", "By symmetry, the optical modes are 11Ag + 13Bg, seen in Raman spectra alone; and 13Au + 14Bu, seen in infrared spectra alone.", "Only a few kinds of bond are examined in naming a mode's motion, so it may also stretch others.", "The lines are at their harmonic, transverse frequencies. Stability away from Γ wasn't calculated. Intensities are areas, averaged over directions and for a mole of the formula as it's written. A relative one has the largest as 100, and is null where symmetry forbids the line. Brackets give the direction of the field that is absorbed. Only the main shares of the kinetic energy are given.", "The values leave out spin–orbit coupling.", "The remaining notes are on the crystal's structure and ground state.", "r²SCAN can choose the wrong magnetic order, or give one to a crystal that really has none."], "caution": "The crystal's structure or ground state is in some doubt; see the notes after the results.", "structure": {"cell": {"a": 5.06, "b": 9.23, "c": 9.566, "beta": 92.05}, "sites": [["Ag", "4a", 0, 0, 0], ["Ti", "4e", 0, 0.3036, 0.25], ["Te", "4e", 0, 0.6323, 0.25], ["O", "8f", 0.1462, 0.472, 0.3573], ["O", "8f", 0.193, 0.1524, 0.3649], ["O", "8f", 0.1943, 0.2274, 0.8571]], "relaxed_in": "r²SCAN", "starting_structure": "a calculated one from the Alexandria database"}, "values": {"infrared_active_lines": 27, "strongest_line_cm-1": 436, "its_intensity_km_per_mol": 2217, "total_intensity_km_per_mol": 9077, "highest_polar_longitudinal_frequency_cm-1": 742, "lines": [{"frequency_cm-1": 64, "symmetry": "Bg", "relative_intensity": null, "raman_active": true, "kinetic_energy": "Te 44%, O 37%, Ti 19%"}, {"frequency_cm-1": 68, "symmetry": "Ag", "relative_intensity": null, "raman_active": true, "kinetic_energy": "Te 51%, O 33%, Ti 16%"}, {"frequency_cm-1": 88, "symmetry": "Bu (⊥ b)", "relative_intensity": 0, "raman_active": false, "kinetic_energy": "Ag 88%"}, {"frequency_cm-1": 96, "symmetry": "Au (∥ b)", "relative_intensity": 0, "raman_active": false, "kinetic_energy": "Ag 86%"}, {"frequency_cm-1": 110, "symmetry": "Bg", "relative_intensity": null, "raman_active": true, "kinetic_energy": "Te 76%"}, {"frequency_cm-1": 119, "symmetry": "Bu (⊥ b)", "relative_intensity": 3, "raman_active": false, "kinetic_energy": "Ti 46%, Te 34%"}, {"frequency_cm-1": 134, "symmetry": "Bg", "relative_intensity": null, "raman_active": true, "kinetic_energy": "Ti 65%, O 32%"}, {"frequency_cm-1": 137, "symmetry": "Au (∥ b)", "relative_intensity": 1, "raman_active": false, "kinetic_energy": "Ag 87%"}, {"frequency_cm-1": 166, "symmetry": "Bu (⊥ b)", "relative_intensity": 1, "raman_active": false, "kinetic_energy": "Ag 49%, O 31%"}, {"frequency_cm-1": 168, "symmetry": "Bu (⊥ b)", "relative_intensity": 2, "raman_active": false, "kinetic_energy": "Ag 62%, O 25%"}, {"frequency_cm-1": 180, "symmetry": "Au (∥ b)", "relative_intensity": 0, "raman_active": false, "kinetic_energy": "Ag 81%"}, {"frequency_cm-1": 210, "symmetry": "Bu (⊥ b)", "relative_intensity": 1, "raman_active": false, "kinetic_energy": "O 79%"}, {"frequency_cm-1": 217, "symmetry": "Au (∥ b)", "relative_intensity": 0, "raman_active": false, "kinetic_energy": "O 84%"}, {"frequency_cm-1": 222, "symmetry": "Ag", "relative_intensity": null, "raman_active": true, "kinetic_energy": "O 96%"}, {"frequency_cm-1": 230, "symmetry": "Bg", "relative_intensity": null, "raman_active": true, "kinetic_energy": "O 95%"}, {"frequency_cm-1": 266, "symmetry": "Bg", "relative_intensity": null, "raman_active": true, "kinetic_energy": "O 89%"}, {"frequency_cm-1": 268, "symmetry": "Bu (⊥ b)", "relative_intensity": 3, "raman_active": false, "kinetic_energy": "O 69%"}, {"frequency_cm-1": 306, "symmetry": "Bu (⊥ b)", "relative_intensity": 30, "raman_active": false, "kinetic_energy": "O 84%"}, {"frequency_cm-1": 309, "symmetry": "Bg", "relative_intensity": null, "raman_active": true, "kinetic_energy": "O 82%"}, {"frequency_cm-1": 317, "symmetry": "Au (∥ b)", "relative_intensity": 15, "raman_active": false, "kinetic_energy": "O 90%"}, {"frequency_cm-1": 325, "symmetry": "Au (∥ b)", "relative_intensity": 40, "raman_active": false, "kinetic_energy": "O 75%, Ti 24%"}, {"frequency_cm-1": 327, "symmetry": "Ag", "relative_intensity": null, "raman_active": true, "kinetic_energy": "Ti 57%, O 43%"}, {"frequency_cm-1": 331, "symmetry": "Ag", "relative_intensity": null, "raman_active": true, "kinetic_energy": "O 99%"}, {"frequency_cm-1": 338, "symmetry": "Au (∥ b)", "relative_intensity": 3, "raman_active": false, "kinetic_energy": "Ti 42%, O 33%, Te 20%"}, {"frequency_cm-1": 341, "symmetry": "Ag", "relative_intensity": null, "raman_active": true, "kinetic_energy": "O 55%, Te 29%, Ti 16%"}, {"frequency_cm-1": 349, "symmetry": "Bu (⊥ b)", "relative_intensity": 6, "raman_active": false, "kinetic_energy": "Ti 46%, Te 32%, O 17%"}, {"frequency_cm-1": 357, "symmetry": "Bg", "relative_intensity": null, "raman_active": true, "kinetic_energy": "Ti 48%, Te 31%, O 21%"}, {"frequency_cm-1": 423, "symmetry": "Bg", "relative_intensity": null, "raman_active": true, "kinetic_energy": "O 87%", "motion": "stretches Ti–O"}, {"frequency_cm-1": 436, "symmetry": "Bu (⊥ b)", "relative_intensity": 100, "raman_active": false, "kinetic_energy": "O 87%", "motion": "stretches Ti–O"}, {"frequency_cm-1": 458, "symmetry": "Ag", "relative_intensity": null, "raman_active": true, "kinetic_energy": "O 93%", "motion": "stretches Ti–O"}, {"frequency_cm-1": 462, "symmetry": "Au (∥ b)", "relative_intensity": 39, "raman_active": false, "kinetic_energy": "O 87%", "motion": "stretches Ti–O"}, {"frequency_cm-1": 475, "symmetry": "Bg", "relative_intensity": null, "raman_active": true, "kinetic_energy": "O 96%", "motion": "stretches Ti–O"}, {"frequency_cm-1": 493, "symmetry": "Bu (⊥ b)", "relative_intensity": 11, "raman_active": false, "kinetic_energy": "O 97%", "motion": "stretches Ti–O"}, {"frequency_cm-1": 507, "symmetry": "Ag", "relative_intensity": null, "raman_active": true, "kinetic_energy": "O 94%", "motion": "stretches Ti–O"}, {"frequency_cm-1": 511, "symmetry": "Au (∥ b)", "relative_intensity": 31, "raman_active": false, "kinetic_energy": "O 95%", "motion": "stretches Ti–O"}, {"frequency_cm-1": 530, "symmetry": "Bu (⊥ b)", "relative_intensity": 49, "raman_active": false, "kinetic_energy": "O 79%, Ti 17%", "motion": "stretches Ti–O"}, {"frequency_cm-1": 549, "symmetry": "Bg", "relative_intensity": null, "raman_active": true, "kinetic_energy": "O 92%", "motion": "stretches Ti–O and Te–O"}, {"frequency_cm-1": 568, "symmetry": "Bg", "relative_intensity": null, "raman_active": true, "kinetic_energy": "O 92%", "motion": "stretches Te–O"}, {"frequency_cm-1": 572, "symmetry": "Ag", "relative_intensity": null, "raman_active": true, "kinetic_energy": "O 97%", "motion": "stretches Te–O"}, {"frequency_cm-1": 575, "symmetry": "Bu (⊥ b)", "relative_intensity": 16, "raman_active": false, "kinetic_energy": "O 94%", "motion": "stretches Te–O"}, {"frequency_cm-1": 577, "symmetry": "Au (∥ b)", "relative_intensity": 15, "raman_active": false, "kinetic_energy": "O 96%", "motion": "stretches Te–O"}, {"frequency_cm-1": 608, "symmetry": "Bu (⊥ b)", "relative_intensity": 29, "raman_active": false, "kinetic_energy": "O 85%", "motion": "stretches Te–O"}, {"frequency_cm-1": 647, "symmetry": "Bg", "relative_intensity": null, "raman_active": true, "kinetic_energy": "O 79%", "motion": "stretches Te–O"}, {"frequency_cm-1": 650, "symmetry": "Ag", "relative_intensity": null, "raman_active": true, "kinetic_energy": "O 100%", "motion": "stretches Ti–O"}, {"frequency_cm-1": 653, "symmetry": "Ag", "relative_intensity": null, "raman_active": true, "kinetic_energy": "O 93%", "motion": "stretches Te–O"}, {"frequency_cm-1": 653, "symmetry": "Au (∥ b)", "relative_intensity": 2, "raman_active": false, "kinetic_energy": "O 99%"}, {"frequency_cm-1": 669, "symmetry": "Au (∥ b)", "relative_intensity": 0, "raman_active": false, "kinetic_energy": "O 94%", "motion": "stretches Te–O"}, {"frequency_cm-1": 679, "symmetry": "Bu (⊥ b)", "relative_intensity": 8, "raman_active": false, "kinetic_energy": "O 92%", "motion": "stretches Te–O"}, {"frequency_cm-1": 682, "symmetry": "Bg", "relative_intensity": null, "raman_active": true, "kinetic_energy": "O 87%", "motion": "stretches Te–O"}, {"frequency_cm-1": 702, "symmetry": "Ag", "relative_intensity": null, "raman_active": true, "kinetic_energy": "O 98%", "motion": "stretches Te–O"}, {"frequency_cm-1": 706, "symmetry": "Au (∥ b)", "relative_intensity": 2, "raman_active": false, "kinetic_energy": "O 98%", "motion": "stretches Te–O"}]}, "ground_state": {"method": "r²SCAN", "program": "dft", "energy_above_hull_meV_per_atom": 28, "magnetic_order": "antiferromagnetic"}, "notes_on_the_results": {"notes": ["The Born charges, as means over directions and each element's atoms, are 2.50 for Ag, 5.33 for Ti, 5.38 for Te and −2.20 for O. A line's dipole needn't follow from the mean Born charges, since their principal values run from 1.52 to 3.08 for Ag, from 3.66 to 6.73 for Ti, from 3.94 to 7.30 for Te and from −3.55 to −0.99 for O.", "The remaining notes are on the crystal's structure and ground state.", "The crystal's relaxation began in space group P-31c with 18 atoms in the primitive cell, and didn't keep that symmetry.", "Against the structure on which the magnetic orders were first compared, the lowest one's relaxation strains the crystal by up to 3.1% and shifts atoms by up to 0.38 Å.", "Without a U, the gap in r²SCAN of a compound with moments on an open d shell can be several times too narrow."]}, "run_times": {"this_property": ["r²SCAN finite-difference Γ-point phonons with their ground state (36 atoms, 90 k-points, spin-polarised): 67 min on 16 vCPUs (Intel Xeon).", "r²SCAN single point with Berry-phase polarisation, 28 runs (36 atoms, 128 k-points, spin-polarised): 57 s to 4.0 min each on 16 vCPUs (Intel Xeon), summing to 75 min.", "HSE06 single point (36 atoms, 20 k-points, spin-polarised): 3.0 min on 16 vCPUs (Intel Xeon).", "HSE06 DFPT permittivity and Born charges with their ground state (36 atoms, 20 k-points, further k-points of its own for the field's response, spin-polarised): 27 min on 32 vCPUs (AMD EPYC).", "Together these used 53 vCPU-hours."]}}